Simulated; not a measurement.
{"material": "amorphous B₅₅C₃₃N₁₂ at 3.109 g/cm³", "nominal_atomic_percent": {"B": 55.0, "C": 33.0, "N": 12.0}, "how_its_cells_were_made": "Learned potentials (NEPs) cooled 6 melts of about 100 atoms (starting temperature 3900 to 4600 K) at 9.7 to 150 K/ps, at the stated density. Of several coolings of each, the amorphous one of lowest energy was annealed by the learned potential PET-MAD. The amorphous ones were 6 from NEP89. VASP, in r²SCAN+rVV10 without spin, then relaxed each glass's atoms at 0 K. Springs hindered gas molecules from forming while it was hot. The density is an input. So fast a quench leaves far more dangling bonds than a real film has, and the composition may really crystallise or unmix.", "cell": "Number 6 of 6. One cell's values scatter about the glass's.", "atoms_in_the_cell": {"B": 56, "C": 34, "N": 12}, "structure": {"method": "A learned potential's quench, last relaxed in r²SCAN+rVV10 by our DFT code.", "cubic_cell_side_angstrom": 8.578, "positions_angstrom": {"B": [[2.52, 4.45, 6.26], [1.67, 3.37, 1.67], [5.1, 8.1, 7.77], [5.48, 3.41, 5.22], [1.33, 3.93, 4.13], [5.53, 0.98, 5.41], [6.62, 8.29, 6.18], [7.71, 2.53, 5.08], [2.66, 7.94, 4.17], [1.12, 1.47, 1.1], [1.89, 1.79, 3.29], [2.0, 6.28, 2.5], [3.35, 4.44, 1.75], [7.22, 4.42, 4.33], [8.3, 8.25, 7.53], [7.6, 5.39, 6.35], [6.17, 7.02, 0.14], [4.0, 1.09, 2.09], [5.65, 4.39, 0.56], [0.49, 8.42, 2.96], [3.96, 3.15, 3.31], [4.01, 3.98, 7.09], [1.11, 3.86, 7.14], [7.19, 1.0, 7.07], [2.61, 0.01, 7.58], [1.37, 8.48, 5.35], [2.88, 8.38, 1.77], [2.21, 2.03, 5.77], [1.58, 7.54, 8.57], [3.07, 2.51, 8.14], [4.02, 0.88, 4.56], [6.14, 5.84, 2.43], [2.74, 1.57, 1.13], [5.88, 5.48, 6.61], [5.24, 7.77, 3.08], [5.26, 1.26, 8.51], [7.86, 3.14, 0.83], [1.16, 6.41, 6.42], [5.83, 3.26, 2.3], [3.87, 6.5, 6.38], [6.55, 1.15, 0.86], [4.21, 5.54, 4.06], [4.23, 1.63, 6.28], [4.04, 5.97, 8.46], [8.19, 2.39, 2.81], [0.19, 6.9, 5.0], [0.02, 5.39, 1.33], [4.58, 6.53, 2.09], [6.14, 1.48, 3.31], [6.63, 6.83, 7.14], [7.47, 8.16, 0.85], [6.27, 6.8, 5.32], [1.83, 6.46, 4.83], [8.33, 5.79, 3.62], [7.18, 8.35, 4.64], [7.06, 3.42, 7.15]], "C": [[7.81, 0.83, 8.5], [2.59, 4.0, 7.86], [2.3, 1.06, 4.59], [7.96, 2.19, 6.52], [7.67, 6.23, 2.34], [5.42, 5.89, 0.84], [6.58, 4.25, 5.96], [7.77, 7.82, 2.31], [4.59, 3.47, 1.33], [6.62, 8.43, 3.24], [1.58, 6.14, 0.72], [2.57, 5.88, 5.97], [4.72, 6.68, 5.06], [0.35, 2.59, 7.45], [4.47, 8.13, 1.72], [8.41, 3.33, 4.0], [4.18, 2.16, 0.66], [2.08, 0.26, 0.56], [0.32, 5.25, 7.17], [7.71, 7.01, 8.29], [4.54, 1.73, 3.29], [7.54, 6.0, 4.89], [2.71, 5.11, 0.34], [2.38, 3.29, 3.08], [1.18, 7.93, 6.94], [0.02, 5.83, 8.5], [6.03, 4.44, 3.28], [3.45, 5.69, 2.69], [5.59, 0.81, 6.97], [5.5, 8.42, 0.7], [2.86, 1.47, 7.04], [4.23, 7.89, 4.28], [0.11, 1.97, 0.11], [6.89, 2.2, 2.0]], "N": [[0.67, 1.33, 2.57], [4.75, 4.16, 4.11], [6.31, 2.11, 4.74], [1.22, 5.56, 3.71], [0.12, 8.32, 4.53], [1.8, 3.46, 5.55], [4.62, 5.25, 7.24], [4.53, 3.02, 6.24], [0.39, 3.94, 1.45], [3.79, 7.45, 7.6], [6.81, 3.73, 8.49], [1.97, 7.8, 2.81]]}}, "density": {"method": "It's an input.", "g_per_cm3": 3.11}, "pressure": {"method": "The static pressure at that density, in r²SCAN+rVV10 by our DFT code.", "known_error": "It was within 1.5 GPa of VASP's in 19 films. It depends on the quench, and isn't a prediction of a deposited film's stress.", "caution": "Some of these results are doubtful; see the notes after them.", "gpa": 27.2, "notes_on_the_results": {"caution": ["At this density the quenched network is strongly compressed, so the values below aren't those of a film that is free of stress."]}}, "thermal_conductivity": {"method": "Calculated by the harmonic theory of Allen and Feldman, in r²SCAN+rVV10 without spin, by our plane-wave PAW DFT code. That relaxed the cell's atoms again at its volume, to 0.003 eV/Å, and found its force constants by perturbation theory, at 500 eV and the k-point (¼, ¼, ¼). They were interpolated to 4×4×4 wavevectors, with the long-ranged forces of the Born charges. A mode's diffusivity sums its couplings to the others by the heat flux, and we gave that sum's delta function a Gaussian's standard deviation of 2.5 meV, which is four spacings of the lower half of the modes. The modes have Bose–Einstein statistics, and the structure is frozen at every temperature. Anharmonicity, the long free paths of sound waves, any electrons' heat and a film's interfaces are left out.", "known_error": "It failed its check, and can read far too low. For 17 films of silicon nitride, silicon and carbon at room temperature, it gave a median 0.7 of the measured value, and 0.4 to 1.0 for eight in ten. It told them apart no better than one constant does. Hydrogenated silicon came out at a third of the measured value, and a bulk diamond-like carbon at under a tenth. Three carbon films read 0.8 to 1.5 at room temperature, and 0.4 to 0.9 at 100 K.", "cautions": ["Some of these results are doubtful; see the notes after them."], "at_300_k_w_per_m_k": 2.14, "along_x_y_and_z_at_300_k_w_per_m_k": [2.21, 2.15, 2.08], "by_temperature_w_per_m_k": {"100 K": 0.475, "150 K": 0.93, "200 K": 1.39, "250 K": 1.8, "300 K": 2.14, "400 K": 2.64, "500 K": 2.96, "600 K": 3.17}, "notes_on_the_results": {"cautions": ["In this cell, halving or doubling the Gaussian changes the value at 300 K by 11%.", "In this cell, halving or doubling the Gaussian changes the value at 100 K by 37%."]}}, "dielectric_response": {"method": "Perturbation theory in r²SCAN+rVV10 by our DFT code, on a shifted 2×2×2 mesh, with the ions' part from the harmonic modes at Γ. One soft mode can dominate that part in a cell.", "known_error": "These weren't checked against measurements, and defect levels in a quenched cell's gap can inflate them. In 16 cells the electronic constant was a median 7% above that of a method in VASP, and the static one 11%.", "electronic_dielectric_constant": 10.5, "static_dielectric_constant": 16.3, "mean_born_charges_e": {"B": 1.51, "C": -1.61, "N": -2.47}}, "run_times": ["r²SCAN+rVV10 relaxation, perturbation theory with a field and Allen–Feldman sums in our DFT code (102 atoms): 319 s on 16 vCPUs (AMD EPYC)."]}